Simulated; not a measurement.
{"formula": "CaCl2F2", "space_group": "C2/m", "property": "relaxed structure and formation energy", "method": {"name": "r²SCAN+rVV10", "program": "dft", "known_error": "On layered crystals in our tests, it missed measured formation enthalpies by 0.08 eV per atom and volumes by 1.9% on average; but in 131 F-rich crystals, r²SCAN+rVV10, mostly without a U, made every volume smaller than the measured one, by 6% on average. Its competing phases and elements may have used any of our builds. Put on one zero, their energies agreed within 0.13 meV per atom in nine of ten, but about one magnetic run in fifty ended in another state."}, "notes": ["A learned potential took the relaxation's first steps, and DFT finished it. No distortion of lower symmetry was looked for, except any that an order of spins or orbitals brings, so the crystal may be unstable against one.", "The hull is built from a list of measured and predicted phases of these elements, in the same method. Most of those were relaxed by a learned potential and then loosely by DFT, which in a few left the potential's cell as it was.", "The formation energy is relative to fcc Ca, Cl₂ molecules and F₂ molecules.", "Our list of phases has no other structure of this formula, so none was compared.", "The gap of a halide in r²SCAN+rVV10 is typically 25 to 35% too narrow, by our tests."], "structure": {"cell": {"a": 6.397, "b": 3.678, "c": 8.191, "beta": 97.96}, "sites": [["Ca", "2a", 0, 0, 0], ["Cl", "4i", 0.0923, 0, 0.6098], ["F", "4i", 0.3156, 0, 0.8957]], "relaxed_in": "r²SCAN+rVV10", "before_relaxation": {"source": "a calculated one from the Alexandria database", "space_group": "C2/m", "cell": {"a": 6.471, "b": 3.732, "c": 8.928, "beta": 101.53}, "sites": [["Ca", "2a", 0, 0, 0], ["Cl", "4i", 0.0901, 0, 0.6053], ["F", "4i", 0.3061, 0, 0.8998]]}}, "values": {"formation_energy_eV_per_atom": -2.543, "energy_above_hull_meV_per_atom": 114, "cohesive_energy_eV_per_atom": 3.86, "band_gap_eV": 2.99, "gap_is_direct": false, "least_direct_gap_eV": 3.0, "density_g_per_cm3": 2.59, "volume_Å3_per_atom": 19.09, "magnetic_order": "none", "dimensions_of_bonding": 2, "is_polar": false, "nearest_neighbours_Å": {"Cl–Cl": 2.01, "Ca–F": 2.29}, "neighbours": {"Ca": "6 F (4 at 2.29 and 2 at 2.30 Å)", "Cl": "1 Cl at 2.01 Å", "F": "3 Ca (2 at 2.29 and 1 at 2.30 Å)"}, "shortest_distances_of_other_pairs_Å": {"Ca–Ca": 3.68}, "lowest_mixture_of_other_formulas": [{"formula": "CaF2", "space_group": "Fm-3m", "share_of_atoms": 0.6, "formation_energy_eV_per_atom": -4.289, "structure_is_from": "the Materials Project"}, {"formula": "Cl2", "space_group": "Cmce", "share_of_atoms": 0.4, "formation_energy_eV_per_atom": -0.207, "structure_is_from": "the Materials Project"}], "energy_above_that_mixture_meV_per_atom": 114}, "notes_on_the_results": {"notes": ["Through its 6 F, Ca shares edges with 6 Ca. That count leaves out Cl.", "The strongest bonds, judged by their lengths, form layers and separate Cl₂ groups, and the shortest contact between those is Cl–F at 2.57 Å.", "No moments survive from a start with parallel spins.", "The band gap is indirect, from a point near k = (0.47, 0, 0.13) to the zone-boundary point k = (0, 0, 0.5). The least direct gap lies at the zone-boundary point k = (0, 0, 0.5). Here k is in the reciprocal axes of the conventional cell."]}, "run_times": {"relaxation_and_ground_state": ["The learned potential PET-MAD, first guess at the structure, which DFT may not use (5 atoms): 11 s on 4 vCPUs (AMD EPYC).", "r²SCAN+rVV10 single point (5 atoms, 98 k-points, spin-polarised): 9 s on 4 vCPUs (Intel Xeon).", "r²SCAN+rVV10 relaxation (5 atoms, 98 k-points, 8 steps): 19 s on 4 vCPUs (Intel Xeon).", "r²SCAN+rVV10 relaxation (5 atoms, 400 k-points, 2 steps): 5 s on 16 vCPUs (AMD EPYC).", "r²SCAN+rVV10 single point with band energies, 2 runs (5 atoms, 96 k-points): 7 s (bands at 43 k-points) and 8 s (bands at 173 k-points) on 4 vCPUs (Intel Xeon).", "Together these used 4.9 vCPU-minutes."]}}